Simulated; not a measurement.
{"formula": "Y2FeGe4", "space_group": "Amm2", "property": "Bader charges", "method": {"name": "r²SCAN, with Bader's analysis of the density", "program": "our DFT code", "known_error": "In our tests on over 100 crystals, our DFT code's and VASP's mean charges of an element differed by 0.01 e in the median, and by about 0.3 e at most, in perchlorates, where our DFT code's match a calculation with all the electrons."}, "notes": ["Sites are numbered by element in the order of the structure's list, and are given only where an element's atoms differ by 0.05 e or more.", "A Bader charge is not an oxidation state: in a salt it's usually smaller, and in an alloy it also counts how the atoms share the space.", "Our own script averages the atoms' charges, and gives any maximum of the density on a bond between two like atoms of a non-metal or metalloid to those atoms.", "Electrons between the atoms, as in an electride, count as an atom's unless the density has a maximum there.", "The remaining notes are on the crystal's structure and ground state.", "r²SCAN puts the magnetic metals Cr, Fe and Co too low in energy beside many of their compounds, so one that has been made can seem unstable, most of all where that element is among its competing phases.", "r²SCAN can give a metal moments that are too large, or that the real one lacks, and can choose the wrong order."], "caution": "The crystal's structure or ground state is in some doubt; see the notes after the results.", "values": {"mean_charges_e": {"Y": 1.67, "Fe": -0.19, "Ge": -0.79}, "charges_of_unlike_sites_e": {"Y1": 1.65, "Y2": 1.7, "Ge1": -0.63, "Ge2": -1.04, "Ge3": -0.92, "Ge4": -0.56}, "mean_basin_volumes_Å3": {"Y": 15.8, "Fe": 13.8, "Ge": 23.0}}, "structure": {"cell": {"a": 4.068, "b": 4.201, "c": 16.111}, "sites": [["Y", "2a", 0, 0, 0], ["Y", "2b", 0.5, 0, 0.2108], ["Fe", "2a", 0, 0, 0.7961], ["Ge", "2a", 0, 0, 0.3623], ["Ge", "2a", 0, 0, 0.6512], ["Ge", "2b", 0.5, 0, 0.5517], ["Ge", "2b", 0.5, 0, 0.8653]], "relaxed_in": "r²SCAN", "starting_structure": "a calculated one, made by putting other elements into a structure from the Materials Project or the Crystallography Open Database and relaxing it with the learned potential PET-OMat"}, "ground_state": {"method": "r²SCAN", "program": "our DFT code", "energy_above_hull_meV_per_atom": 29, "magnetic_order": "antiferromagnetic"}, "notes_on_the_results": {"notes": ["The remaining notes are on the crystal's structure and ground state.", "Against the structure on which the magnetic orders were first compared, the lowest one's relaxation strains the crystal by up to 1.9% and shifts atoms by up to 0.07 Å."]}, "run_times": {"this_property": ["Our DFT code, r²SCAN single point with Bader charges (28 atoms, 192 k-points, spin-polarised): 3.2 min on 16 vCPUs (AMD EPYC)."]}}